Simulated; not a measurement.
{"formula": "Nb4MoSi3", "space_group": "I4/mcm", "property": "relaxed structure and formation energy", "method": {"name": "r²SCAN", "program": "dft", "known_error": "On alloys and other crystals with few anions or none in our tests, it missed measured formation enthalpies by 0.05 eV per atom and volumes by 1.5% on average. Its competing phases and elements may have used any of our builds. Put on one zero, their energies agreed within 0.13 meV per atom in nine of ten, but about one magnetic run in fifty ended in another state."}, "notes": ["A learned potential took the relaxation's first steps, and DFT finished it. No distortion of lower symmetry was looked for, except any that an order of spins or orbitals brings, so the crystal may be unstable against one.", "The hull is built from a list of measured and predicted phases of these elements, in the same method. Most of those were relaxed by a learned potential and then loosely by DFT, which in a few left the potential's cell as it was.", "In our tests the cohesive energies of 22 transition metals missed by 0.4 eV per atom on average, and a compound carries its elements' errors in proportion.", "The states at the Fermi level are averaged over about 0.1 eV.", "A label such as Si1 counts that element's sites, in the structure's order.", "The formation energy is relative to bcc Nb, bcc Mo and diamond Si.", "Our list of phases has no other structure of this formula, so none was compared."], "structure": {"cell": {"a": 9.965, "c": 5.029}, "sites": [["Nb", "16k", 0.0786, 0.2199, 0], ["Mo", "4b", 0, 0.5, 0.25], ["Si", "4a", 0, 0, 0.25], ["Si", "8h", 0.161, 0.661, 0]], "relaxed_in": "r²SCAN", "before_relaxation": {"source": "a guess, made by putting other elements into another crystal's structure, and relaxing or resizing it with learned potentials", "space_group": "I4/mcm", "cell": {"a": 9.971, "c": 5.024}, "sites": [["Nb", "16k", 0.0783, 0.2191, 0], ["Mo", "4b", 0, 0.5, 0.25], ["Si", "4a", 0, 0, 0.25], ["Si", "8h", 0.1611, 0.6611, 0]]}}, "values": {"formation_energy_eV_per_atom": -0.665, "energy_above_hull_meV_per_atom": 10, "cohesive_energy_eV_per_atom": 6.34, "band_gap_eV": 0.0, "states_at_fermi_level_per_eV_per_atom": 0.61, "unenhanced_sommerfeld_coefficient_mJ_per_K2_per_mol_of_atoms": 1.44, "density_g_per_cm3": 7.34, "volume_Å3_per_atom": 15.61, "magnetic_order": "none", "dimensions_of_bonding": 3, "is_polar": false, "nearest_neighbours_Å": {"Mo–Mo": 2.51, "Si–Si": 2.51, "Mo–Si": 2.59, "Nb–Si": 2.64}, "neighbours": {"Nb": "6 Si at 2.64 to 2.90 Å, 7 Nb at 2.84 to 3.29 Å and 2 Mo at 3.16 Å", "Mo": "2 Mo at 2.51 Å, 4 Si at 2.59 Å and 8 Nb at 3.16 Å", "Si1": "2 Si at 2.51 Å and 8 Nb at 2.64 Å", "Si2": "2 Mo at 2.59 Å and 8 Nb (2 at 2.66, 2 at 2.67 and 4 at 2.90 Å)"}, "lowest_mixture_of_other_formulas": [{"formula": "Nb5Si3", "space_group": "I4/mcm", "share_of_atoms": 0.625, "formation_energy_eV_per_atom": -0.738, "structure_is_from": "the Materials Project"}, {"formula": "NbMoSi", "space_group": "P-62m", "share_of_atoms": 0.328, "formation_energy_eV_per_atom": -0.586, "structure_is_from": "OQMD"}, {"formula": "MoSi2", "space_group": "I4/mmm", "share_of_atoms": 0.047, "formation_energy_eV_per_atom": -0.471, "structure_is_from": "the Materials Project"}], "energy_above_that_mixture_meV_per_atom": 10}, "notes_on_the_results": {"notes": ["The relaxed crystal is itself among the listed phases, one built by analogy with a form of Nb₄CrSi₃.", "No lower state came from starting with parallel or opposed spins."]}, "run_times": {"relaxation_and_ground_state": ["The learned potential PET-MAD, first guess at the structure, which DFT may not use (16 atoms): 10 s on 4 vCPUs (Intel Xeon).", "r²SCAN single point, 8 runs (16 atoms): from 13 s (160 k-points, light settings) to 29 s (160 k-points, spin-polarised, light settings) on 4 vCPUs (AMD EPYC), summing to 2.8 min.", "r²SCAN single point, 4 runs (32 atoms, spin-polarised, light settings): from 15 s (80 k-points) to 39 s (96 k-points) on 16 vCPUs (AMD EPYC), summing to 89 s.", "r²SCAN relaxation (16 atoms, 160 k-points, 5 steps): 9 s on 16 vCPUs (AMD EPYC).", "r²SCAN single point with band energies (16 atoms, 180 k-points, bands at 129 k-points): 14 s on 16 vCPUs (AMD EPYC).", "Together these used 42 vCPU-minutes."]}}